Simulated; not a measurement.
{"formula": "Nb3Ga2", "space_group": "P4/mbm", "property": "relaxed structure and formation energy", "method": {"name": "r²SCAN", "program": "dft", "known_error": "On alloys and other crystals with few anions or none in our tests, it missed measured formation enthalpies by 0.05 eV per atom and volumes by 1.5% on average."}, "notes": ["A learned potential took the relaxation's first steps, and DFT finished it. No distortion of lower symmetry was looked for, except any that an order of spins or orbitals brings, so the crystal may be unstable against one.", "The hull is built from a list of measured and predicted phases of these elements, in the same method. Most of those were relaxed by a learned potential and then loosely by DFT, which in a few left the potential's cell as it was.", "In our tests the cohesive energies of 22 transition metals missed by 0.4 eV per atom on average, and a compound carries its elements' errors in proportion.", "The states at the Fermi level are averaged over about 0.1 eV.", "A label such as Nb1 counts that element's sites, in the structure's order.", "The formation energy is relative to bcc Nb and α-Ga.", "Our list of phases has no other structure of this formula, so none was compared."], "structure": {"cell": {"a": 6.908, "c": 3.507}, "sites": [["Nb", "2a", 0, 0, 0], ["Nb", "4h", 0.1755, 0.6755, 0.5], ["Ga", "4g", 0.3746, 0.8746, 0]], "relaxed_in": "r²SCAN", "before_relaxation": {"source": "a measured one from the Crystallography Open Database", "space_group": "P4/mbm", "cell": {"a": 6.922, "c": 3.5}, "sites": [["Nb", "2a", 0, 0, 0], ["Nb", "4h", 0.18, 0.68, 0.5], ["Ga", "4g", 0.38, 0.88, 0]]}}, "values": {"formation_energy_eV_per_atom": -0.449, "energy_above_hull_meV_per_atom": 0, "cohesive_energy_eV_per_atom": 5.44, "band_gap_eV": 0.0, "states_at_fermi_level_per_eV_per_atom": 0.37, "unenhanced_sommerfeld_coefficient_mJ_per_K2_per_mol_of_atoms": 0.87, "density_g_per_cm3": 8.3, "volume_Å3_per_atom": 16.74, "magnetic_order": "none", "dimensions_of_bonding": 3, "is_polar": false, "nearest_neighbours_Å": {"Ga–Ga": 2.45, "Nb–Ga": 2.62}, "neighbours": {"Nb1": "4 Ga at 2.73 Å and 10 Nb (8 at 3.09 and 2 at 3.51 Å)", "Nb2": "6 Ga (2 at 2.62 and 4 at 2.74 Å) and 11 Nb at 3.09 to 3.60 Å", "Ga": "1 Ga at 2.45 Å and 8 Nb (2 at 2.62, 2 at 2.73 and 4 at 2.74 Å)"}, "lowest_mixture_of_other_formulas": [{"formula": "Nb5Ga3", "space_group": "I4/mcm", "share_of_atoms": 0.64, "formation_energy_eV_per_atom": -0.411, "structure_is_from": "the Materials Project"}, {"formula": "Nb5Ga4", "space_group": "P6_3/mcm", "share_of_atoms": 0.36, "formation_energy_eV_per_atom": -0.421, "structure_is_from": "the Materials Project"}], "energy_above_that_mixture_meV_per_atom": -34}, "measured": ["Measured at an unlisted temperature: a = 6.922 Å and c = 3.500 Å (Monatshefte für Chemie 95, 552, 1964; COD 1523839). The relaxed volume is 0.2% smaller. In the measured cell, the relaxed fractional coordinates put every atom within 0.06 Å of its measured place.", "Measured: volume 16.77 Å³/atom (diffraction)."], "notes_on_the_results": {"notes": ["The relaxed crystal is itself among the listed phases, one from the Materials Project, and the Materials Project or the COD lists a sample in its space group.", "No lower state came from starting with parallel spins."]}, "run_times": {"relaxation_and_ground_state": ["r²SCAN single point, 5 runs (10 atoms): from 8 s (180 k-points, light settings) to 21 s (504 k-points) on 4 vCPUs (AMD EPYC), summing to 72 s.", "r²SCAN relaxation (10 atoms, 216 k-points, 4 steps): 55 s on 4 vCPUs (AMD EPYC).", "r²SCAN single point with band energies (10 atoms, 252 k-points, bands at 148 k-points): 5 s on 16 vCPUs (AMD EPYC).", "Together these used 9.8 vCPU-minutes."]}}